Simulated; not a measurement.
{"formula": "Nb14FeIr", "space_group": "P4/mmm", "property": "plasma frequency and Fermi velocity", "method": {"name": "r²SCAN", "program": "The DFT code and BoltzTraP2 26.3.1", "known_error": "In our tests on 28 metals, its plasma frequencies missed the measured ones by 13% in the median and were mostly too high, most of all in the magnets Fe and FeSn, at 1.7 and 2.6 times the measured."}, "notes": ["BoltzTraP2 interpolated the bands from 484 irreducible k-points. The sums over the Fermi surface are at 300 K, without spin–orbit coupling. The plasma frequency is Drude's, unscreened. All electrons are taken to have one mean free path λ, which isn't calculated. Correlations that make electrons heavier are left out.", "These are the figures of the magnetic order that is given, and can change much with that order.", "The remaining notes are on the crystal's structure and ground state.", "r²SCAN puts the magnetic metals Cr, Fe and Co too low in energy beside many of their compounds, so one that has been made can seem unstable, most of all where that element is among its competing phases.", "r²SCAN can give a metal moments that are too large, or that the real one lacks, and can choose the wrong order."], "values": {"plasma_frequency_eV": 6.06, "rms_fermi_velocity_1e5_m_per_s": 5.49, "resistivity_times_mean_free_path_1e-16_ohm_m2": 7.97, "lowest_plasma_frequency_eV": 5.92, "highest_plasma_frequency_eV": 6.13, "resistivity_times_mean_free_path_along_best_axis_1e-16_ohm_m2": 7.79, "resistivity_times_mean_free_path_along_worst_axis_1e-16_ohm_m2": 8.37, "spin_polarisation_of_current_percent": -14}, "structure": {"cell": {"a": 6.497, "c": 6.539}, "sites": [["Nb", "1a", 0, 0, 0], ["Nb", "1c", 0.5, 0.5, 0], ["Nb", "2e", 0, 0.5, 0.5], ["Nb", "2f", 0, 0.5, 0], ["Nb", "8r", 0.2492, 0.2492, 0.2547], ["Fe", "1b", 0, 0, 0.5], ["Ir", "1d", 0.5, 0.5, 0.5]], "relaxed_in": "r²SCAN", "starting_structure": "a calculated one from the Alexandria database"}, "ground_state": {"method": "r²SCAN", "program": "dft", "energy_above_hull_meV_per_atom": 29, "magnetic_order": "ferromagnetic"}, "notes_on_the_results": {"notes": ["The plasma frequency is 6.13 eV in the ab plane and 5.92 along c, with a root mean square of 6.06.", "The resistivity times λ is 7.79 × 10⁻¹⁶ Ω m² in the ab plane and 8.37 along c, with a harmonic mean of 7.97.", "The mean plasma frequency is 3.96 eV for the majority spin and 4.58 eV for the minority spin, which add in squares. In these sums the two spins have 0.38 and 0.43 states per eV and atom, with root-mean-square velocities of 5.25 and 5.69 × 10⁵ m/s. With one relaxation time, the current's spin polarisation is 14%, in favour of the minority spin."]}, "run_times": {"this_property": ["r²SCAN single point with band energies, 8 runs (16 atoms, 768 k-points, spin-polarised): from 36 s (bands at 36 k-points) to 1.8 min (bands at 320 k-points) on 16 vCPUs, summing to 8.0 min.", "BoltzTraP2, band interpolation and Boltzmann transport, 4 runs (16 atoms, 30 bands): from 7 s (36 irreducible k-points) to 14 s (484 irreducible k-points) on 4 vCPUs (AMD EPYC), summing to 41 s.", "Together these used 2.2 vCPU-hours."]}}